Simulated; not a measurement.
{"formula": "VRh6Ge", "space_group": "P4/mmm", "property": "Bader charges", "method": {"name": "r²SCAN, with Bader's analysis of the density", "program": "our DFT code", "known_error": "In our tests on over 100 crystals, our DFT code's and VASP's mean charges of an element differed by 0.01 e in the median, and by about 0.3 e at most, in perchlorates, where our DFT code's match a calculation with all the electrons."}, "notes": ["A Bader charge is not an oxidation state: in a salt it's usually smaller, and in an alloy it also counts how the atoms share the space.", "Our own script averages the atoms' charges, and gives any maximum of the density on a bond between two like atoms of a non-metal or metalloid to those atoms.", "Electrons between the atoms, as in an electride, count as an atom's unless the density has a maximum there."], "structure": {"cell": {"a": 5.372, "c": 3.775}, "sites": [["V", "1a", 0, 0, 0], ["Rh", "2f", 0, 0.5, 0], ["Rh", "4k", 0.2455, 0.2455, 0.5], ["Ge", "1c", 0.5, 0.5, 0]], "relaxed_in": "r²SCAN", "starting_structure": "a calculated one from the Alexandria database"}, "values": {"mean_charges_e": {"V": 1.31, "Rh": -0.3, "Ge": 0.47}, "mean_basin_volumes_Å3": {"V": 9.0, "Rh": 14.6, "Ge": 12.3}}, "ground_state": {"method": "r²SCAN", "program": "our DFT code", "energy_above_hull_meV_per_atom": 40, "magnetic_order": "none"}, "run_times": {"this_property": ["Our DFT code, r²SCAN single point with Bader charges (8 atoms, 784 k-points): 42 s on 4 vCPUs (Intel Xeon)."]}}